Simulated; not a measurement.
{"formula": "HgS", "space_group": "F-43m", "property": "surface energy and work function", "of": {"face": "(1 1 0)", "termination": "HgS, with HgS at 2.08 Å beneath it as cut"}, "method": {"name": "r²SCAN+rVV10 on a slab", "program": "dft"}, "notes": ["The cut breaks 8.1 Hg–S (2.55 Å) bonds per nm², for the two new faces together.", "The slab is bare and stoichiometric. A learned potential (PET-OMat) chose its cut and starting positions, from which r²SCAN+rVV10 relaxed it.", "The values leave out spin–orbit coupling.", "The remaining notes are on the crystal's structure and ground state.", "A real form can lie above another if it is made at high pressure or temperature. DFT can also misrank two forms, as r²SCAN puts rutile above anatase, and hcp Co above bcc."], "caution": "Some of these results are doubtful; see the notes after them.", "values": {"surface_energy_J_per_m2": null, "work_function_eV": null}, "structure": {"cell": {"a": 5.895}, "sites": [["Hg", "4a", 0, 0, 0], ["S", "4c", 0.25, 0.25, 0.25]], "relaxed_in": "r²SCAN+rVV10", "starting_structure": "a measured one from the Crystallography Open Database", "slab": {"atoms": 16, "thickness_A": 16.7, "surface_cell": {"a": 4.17, "b": 5.89, "gamma": 90.0}}}, "ground_state": {"method": "r²SCAN+rVV10", "program": "dft", "energy_above_hull_meV_per_atom": 42, "magnetic_order": "none"}, "notes_on_the_results": {"notes": ["More than 3.5 Å below the face, neighbouring atoms move 0.5 Å against each other as the slab relaxes, so it may no longer be a piece of this crystal. So its figures are unreliable, and none is given as a value.", "The remaining notes are on the crystal's structure and ground state.", "The crystal lies 42 meV per atom above another structure of this formula, a measured one (COD 9012082) in space group P3_221.", "The ground state's bands, in r²SCAN+rVV10, touch or overlap only slightly, and that functional can close a real gap."], "on_the_method": {"known_error": "None applies, since it gives no value."}}, "run_times": {"this_property": ["The learned potential PET-OMat, first guess at the structure, which DFT may not use (2 atoms): 9 s on 4 vCPUs (AMD EPYC).", "The learned potential PET-OMat, screening and relaxations of candidate slabs, 3 runs (at most 112 atoms): from 39 s (1 face) to 3.0 min (7 faces) on 16 vCPUs (AMD EPYC), summing to 5.6 min.", "r²SCAN+rVV10 relaxation in a fixed cell, 5 runs (cell with vacuum): from 34 s (16 atoms, 63 k-points, 7 steps) to 4.8 min (52 atoms, 20 k-points, 11 steps) on 16 vCPUs (AMD EPYC), summing to 9.2 min.", "r²SCAN+rVV10 single point, 8 runs: from 14 s (2 atoms, 4,212 k-points) to 3.2 min (52 atoms, 42 k-points, cell with vacuum) on 16 vCPUs (AMD EPYC), summing to 7.4 min.", "r²SCAN+rVV10 single point, 2 runs: 36 s (2 atoms, 4,160 k-points) and 37 s (4 atoms, 2,200 k-points) on 4 vCPUs (AMD EPYC).", "r²SCAN+rVV10 single point with band energies, 3 runs (cell with vacuum): from 44 s (20 atoms, 100 k-points, bands at 28 k-points) to 1.9 min (32 atoms, 65 k-points, bands at 21 k-points) on 16 vCPUs (AMD EPYC), summing to 4.3 min.", "Together these used 7.2 vCPU-hours.", "These runs were for 5 cuts of its faces together."]}}